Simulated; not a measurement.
{"formula": "TmP5O14", "space_group": "C2/c", "property": "refractive index and optical absorption", "method": {"name": "r²SCAN by independent particles, moved to HSE06's gap, without excitons, local fields, phonons or spin–orbit coupling", "program": "our DFT code", "known_error": "We have no test with 4f electrons held in the core, and in our tests on 54 other crystals with direct gaps over 1.2 eV, it missed the refractive index measured below the gap by 3% on average."}, "notes": ["The 4f electrons of Tm are held in the core, so every transition from or to them is missing, and the real crystal can absorb light below these onsets.", "The onsets share the error of HSE06's gap. In our tests on 19 crystals other than halides to which it gave over 6 eV, HSE06 missed the measured gap, mostly an edge of absorption, by 0.65 eV on average, and was usually too narrow.", "The remaining notes are on the crystal's structure and ground state.", "Tm is calculated as trivalent, with its 4f electrons held in the core, so their moment and levels are left out. Its PAW file is pslibrary's, regenerated with an added f projector that was set by agreement with VASP.", "Tm's empty 4f level may really lie below the conduction band, and narrow the gap.", "The gap in r²SCAN is usually too narrow, unless a real 4f level lies inside it."], "caution": "The crystal's structure or ground state is in some doubt; see the notes after the results.", "structure": {"cell": {"a": 12.845, "b": 12.723, "c": 12.356, "beta": 91.36}, "sites": [["Tm", "4e", 0, 0.0189, 0.25], ["Tm", "4e", 0, 0.4683, 0.25], ["P", "8f", 0.0241, 0.3505, 0.534], ["P", "8f", 0.1448, 0.0341, 0.9992], ["P", "8f", 0.1495, 0.1686, 0.6031], ["P", "8f", 0.1747, 0.2474, 0.2607], ["P", "8f", 0.1829, 0.3645, 0.8905], ["O", "8f", 0.0245, 0.4007, 0.427], ["O", "8f", 0.0598, 0.4049, 0.6344], ["O", "8f", 0.0769, 0.0653, 0.089], ["O", "8f", 0.0862, 0.2411, 0.5227], ["O", "8f", 0.0904, 0.1281, 0.6937], ["O", "8f", 0.0917, 0.3025, 0.9433], ["O", "8f", 0.1098, 0.0391, 0.8855], ["O", "8f", 0.1132, 0.1533, 0.2859], ["O", "8f", 0.1249, 0.3481, 0.2315], ["O", "8f", 0.153, 0.4536, 0.8216], ["O", "8f", 0.193, 0.0826, 0.5253], ["O", "8f", 0.244, 0.2744, 0.8348], ["O", "8f", 0.2462, 0.237, 0.6357], ["O", "8f", 0.2497, 0.3971, 0.9933]], "relaxed_in": "r²SCAN", "starting_structure": "a measured one from the Crystallography Open Database"}, "values": {"refractive_index_at_long_wavelengths": 1.6, "electronic_permittivity": 2.56, "refractive_index_at_589_nm": 1.61, "refractive_index_at_589_nm_by_polarisation": {"perpendicular to the bc plane": 1.59, "along b": 1.61, "along c": 1.62}, "birefringence_at_long_wavelengths": 0.028, "birefringence_at_589_nm": 0.029, "abbe_number": 82, "onset_of_direct_absorption_at_1_per_μm_eV": 8.43, "onset_above_band_gap_eV": 0.94, "onset_of_direct_absorption_at_10_per_μm_eV": 8.97, "direct_absorption_at_589_nm_per_μm": 0, "efficiency_of_an_ideal_solar_cell_0.5_μm_thick_by_direct_absorption_percent": 0.0}, "ground_state": {"method": "r²SCAN", "program": "our DFT code", "energy_above_hull_meV_per_atom": 0, "magnetic_order_without_4f_moments": "none"}, "notes_on_the_results": {"notes": ["Every transition is moved up by 1.21 eV, which makes the least direct gap 7.56 eV, as in HSE06. The band gap in HSE06 is 7.49 eV, and without phonons nothing is absorbed between the two.", "The transition across r²SCAN's least direct gap, at Γ, is forbidden or nearly so: its Kane energy 2|p|²/m is under 0.01 eV. The first transition at that point whose mean Kane energy is 1 eV or more lies 1.21 eV higher.", "Direct absorption that is under 1 per μm, but can still matter in a thick piece, begins at the least direct gap of 7.56 eV.", "Some polarisation reaches 1 per μm at 8.35 eV, and at 8.53 eV all of them do, a spread of 0.18 eV. The first polarisation lies at 15° from c and the last at 28° from a, 76° apart.", "Up to 15 eV, the mean ε₂, smoothed by 0.1 eV, has a peak of 3.3 at 11.2 eV.", "The remaining notes are on the crystal's structure and ground state.", "Learned potentials relaxed some other structures of this formula and put them higher, and DFT didn't calculate them, so one may still be lower."]}, "run_times": {"this_property": ["Our DFT code, HSE06 single point with band energies (80 atoms, 9 k-points, bands at 5 k-points): 10 min on 32 vCPUs (AMD EPYC).", "Our DFT code, r²SCAN single point with independent-particle optics (80 atoms, 18 k-points, 497 bands, k·p interpolation between the k-points): 73 s on 16 vCPUs (AMD EPYC).", "Our DFT code, r²SCAN single point with independent-particle optics (80 atoms, 18 k-points, 1 k-point for the optics, 175 empty bands): 69 s on 16 vCPUs (AMD EPYC).", "Together these used 6.1 vCPU-hours."]}}